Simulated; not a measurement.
{"formula": "MgVRhIr", "space_group": "F-43m", "property": "plasma frequency and Fermi velocity", "method": {"name": "r²SCAN", "program": "The DFT code and BoltzTraP2 26.3.1", "known_error": "In our tests on 28 metals, its plasma frequencies missed the measured ones by 13% in the median and were mostly too high, most of all in the magnets Fe and FeSn, at 1.7 and 2.6 times the measured."}, "notes": ["BoltzTraP2 interpolated the bands from 120 irreducible k-points. The sums over the Fermi surface are at 300 K, without spin–orbit coupling. The plasma frequency is Drude's, unscreened. All electrons are taken to have one mean free path λ, which isn't calculated. Correlations that make electrons heavier are left out.", "These are the figures of the magnetic order that is given, and can change much with that order.", "The remaining notes are on the crystal's structure and ground state.", "r²SCAN can give a metal moments that are too large, or that the real one lacks, and can choose the wrong order."], "structure": {"cell": {"a": 6.077}, "sites": [["Mg", "4a", 0, 0, 0], ["V", "4b", 0.5, 0.5, 0.5], ["Rh", "4c", 0.25, 0.25, 0.25], ["Ir", "4d", 0.75, 0.75, 0.75]], "relaxed_in": "r²SCAN", "starting_structure": "a calculated one from the Alexandria database"}, "values": {"plasma_frequency_eV": 2.4, "rms_fermi_velocity_1e5_m_per_s": 1.87, "resistivity_times_mean_free_path_1e-16_ohm_m2": 18.0, "spin_polarisation_of_current_percent": 99}, "ground_state": {"method": "r²SCAN", "program": "dft", "energy_above_hull_meV_per_atom": 78, "magnetic_order": "ferromagnetic"}, "notes_on_the_results": {"notes": ["The mean plasma frequency is 2.39 eV for the majority spin and 0.20 eV for the minority spin, which add in squares. In these sums the two spins have 0.88 and 0.00 states per eV and atom. With one relaxation time, the current's spin polarisation is 99%, in favour of the majority spin."]}, "run_times": {"this_property": ["r²SCAN single point with band energies, 3 runs (4 atoms, 16×16×16 k-mesh, spin-polarised): from 41 s (bands at 56 k-points) to 1.8 min (bands at 320 k-points) on 4 vCPUs (Intel Xeon), summing to 3.3 min.", "BoltzTraP2, band interpolation and Boltzmann transport, 2 runs (4 atoms, 13 bands): 11 s (120 irreducible k-points) and 14 s (56 irreducible k-points) on 4 vCPUs (AMD EPYC).", "Together these used 15 vCPU-minutes."]}}